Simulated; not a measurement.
{"series": "X–H → bare X + H in a nearby bond, in a cell of charge +1 (X is the site's own atom), at the dangling bond that H109 leaves in a stack of SiO₂ on Si(001) (model 3), and in stacks of the same bonding, by the channel's share of Ge", "what_changes": "the channel's share of Ge", "about": "These values are gathered from the members' own records, and the series may have further members that aren't given here. A pair of members is compared in the methods that have both. The methods disagree on it if two put it in opposite orders, each by more than any stated margin, and it's otherwise too close to tell if one is within that margin. Signs are counted likewise. A percentage is null where the mean size is within the margin. Agreement between methods doesn't show that they're right.", "quantities": [{"quantity": "the reverse barrier, in eV", "methods_and_checks": [{"for": ["0%: a dangling bond on Si, backed by three Si (a model of the Pb1 centre), with Si"], "about": "Plane-wave PAW DFT, with waves that fade out about a cutoff of 510 eV and end at 561, the one k-point (¼, ¼, ¼) and 0.01 eV of Gaussian smearing. A learned potential proposed each route, and r²SCAN and HSE06 each relaxed its ends and its elastic band, unless a member's note says otherwise. The other hybrids are single points on HSE06's path, and the other functionals on r²SCAN's. Each member has its own lowest route, so the partner atoms can differ, as well as what the series changes. A route has a start and an end. Each is this route's own local minimum, with the reactants or the products side by side, and their lowest form can lie well under it. Against 10 measured activation energies of H₂'s reaction with dangling bonds and of the H's loss, with zero-point terms, HSE06 was 0.35 eV off on average (16% of their size). That missed our marks, but beat predicting no change between like cases. The others' mean misses were: HISS 0.36 eV (17%), r²SCAN 0.39 eV (18%). At the Si and Ge of a channel, its barriers counted from H₂ in the gas were on average 0.33 eV too low (21%), and its energies to free an H atom 0.48 eV too high (18%). Some of the measured barriers count from H₂ dissolved in the oxide, which could move that first error by 0.1 eV (6%) either way. Those are all in Si, SiGe, SiC or SiO₂, and no other material's, passivant's or step's energy was checked. For SiO₂ on Si(001) (model 3), the HSE06 barrier for holes from Si into amorphous SiO₂, as a mean over its interfaces, is 0.69 eV (15%) under the median of 4 laboratories' measurements. For SiO₂ on Si(001) (model 3), the HSE06 barrier for electrons from the valence edge of Si into amorphous SiO₂, as a mean over its interfaces, is 0.55 eV (13%) under the median of 2 laboratories' measurements. On SiO₂ on Si(001) (model 3): The disorder of so small a cell leaves a built-in field of about 0.5 V/nm in the film, in HSE06, which shifts its levels with depth."}, {"for": ["25%: a dangling bond on Si, backed by two Si and one Ge (a model of the Pb1 centre), with Si₀.₇₅Ge₀.₂₅"], "about": "Plane-wave PAW DFT, with waves that fade out about a cutoff of 510 eV and end at 561, the one k-point (¼, ¼, ¼) and 0.01 eV of Gaussian smearing. A learned potential proposed each route, and r²SCAN and HSE06 each relaxed its ends and its elastic band, unless a member's note says otherwise. The other hybrids are single points on HSE06's path, and the other functionals on r²SCAN's. Each member has its own lowest route, so the partner atoms can differ, as well as what the series changes. A route has a start and an end. Each is this route's own local minimum, with the reactants or the products side by side, and their lowest form can lie well under it. Against 10 measured activation energies of H₂'s reaction with dangling bonds and of the H's loss, with zero-point terms, HSE06 was 0.35 eV off on average (16% of their size). That missed our marks, but beat predicting no change between like cases. The others' mean misses were: HISS 0.36 eV (17%), r²SCAN 0.39 eV (18%). At the Si and Ge of a channel, its barriers counted from H₂ in the gas were on average 0.33 eV too low (21%), and its energies to free an H atom 0.48 eV too high (18%). Some of the measured barriers count from H₂ dissolved in the oxide, which could move that first error by 0.1 eV (6%) either way. Those are all in Si, SiGe, SiC or SiO₂, and no other material's, passivant's or step's energy was checked. On SiO₂ on strained Si₀.₇₅Ge₀.₂₅(001): The disorder of so small a cell leaves a built-in field of about 0.5 V/nm in the film, in HSE06, which shifts its levels with depth. The alloy's order has two planes of pure Si and two of half Ge in turn, which a trend with depth will follow. The three planes beside interface 2 have no Ge."}, {"for": ["50%: a dangling bond on Si, backed by two Si and one Ge (a model of the Pb1 centre), with Si₀.₅Ge₀.₅"], "about": "Plane-wave PAW DFT, with waves that fade out about a cutoff of 510 eV and end at 561, the one k-point (¼, ¼, ¼) and 0.01 eV of Gaussian smearing. A learned potential proposed each route, and r²SCAN and HSE06 each relaxed its ends and its elastic band, unless a member's note says otherwise. The other hybrids are single points on HSE06's path, and the other functionals on r²SCAN's. Each member has its own lowest route, so the partner atoms can differ, as well as what the series changes. A route has a start and an end. Each is this route's own local minimum, with the reactants or the products side by side, and their lowest form can lie well under it. Against 10 measured activation energies of H₂'s reaction with dangling bonds and of the H's loss, with zero-point terms, HSE06 was 0.35 eV off on average (16% of their size). That missed our marks, but beat predicting no change between like cases. The others' mean misses were: HISS 0.36 eV (17%), r²SCAN 0.39 eV (18%). At the Si and Ge of a channel, its barriers counted from H₂ in the gas were on average 0.33 eV too low (21%), and its energies to free an H atom 0.48 eV too high (18%). Some of the measured barriers count from H₂ dissolved in the oxide, which could move that first error by 0.1 eV (6%) either way. Those are all in Si, SiGe, SiC or SiO₂, and no other material's, passivant's or step's energy was checked. For SiO₂ on strained Si₀.₅Ge₀.₅(001), the HSE06 barrier for electrons from Si₀.₅Ge₀.₅ into amorphous SiO₂, as a mean over its interfaces, is 0.70 eV (23%) under one laboratory's measurement. On SiO₂ on strained Si₀.₅Ge₀.₅(001): The disorder of so small a cell leaves a built-in field of about 0.5 V/nm in the film, in HSE06, which shifts its levels with depth."}], "members": [{"member": "0%: a dangling bond on Si, backed by three Si (a model of the Pb1 centre), with Si", "HSE06": 0.51, "HISS": 0.64, "r²SCAN": 0.5}, {"member": "25%: a dangling bond on Si, backed by two Si and one Ge (a model of the Pb1 centre), with Si₀.₇₅Ge₀.₂₅", "HSE06": 0.58, "HISS": 0.71, "r²SCAN": 0.57}, {"member": "50%: a dangling bond on Si, backed by two Si and one Ge (a model of the Pb1 centre), with Si₀.₅Ge₀.₅", "HSE06": 0.6, "HISS": 0.73, "r²SCAN": 0.6}], "agreement": {"margin": 0.05, "all methods": {"on_each_member's_sign": {"agree": 3, "disagree": 0}, "on_each_pair's_order": {"agree": 2, "disagree": 0, "too_close_to_tell": 1}}, "HISS against HSE06": {"on_each_member's_sign": {"agree": 3, "disagree": 0}, "on_each_pair's_order": {"agree": 2, "disagree": 0, "too_close_to_tell": 1}, "mean_difference": 0.13, "mean_absolute_difference_as_percent_of_the_mean_size": 23.1, "mean_absolute_difference_in_changes_between_members_as_percent_of_their_mean_size": 0.0}, "r²SCAN against HSE06": {"on_each_member's_sign": {"agree": 3, "disagree": 0}, "on_each_pair's_order": {"agree": 2, "disagree": 0, "too_close_to_tell": 1}, "mean_difference": -0.00667, "mean_absolute_difference_as_percent_of_the_mean_size": 1.2, "mean_absolute_difference_in_changes_between_members_as_percent_of_their_mean_size": 11.1}}}, {"quantity": "the top's height over the separated reactants, with the site neutral, any molecule in the gas and any carrier at the band edge of the material that each member names, in eV", "methods_and_checks": [{"for": ["0%: a dangling bond on Si, backed by three Si (a model of the Pb1 centre), with Si"], "about": "Plane-wave PAW DFT, with waves that fade out about a cutoff of 510 eV and end at 561, the one k-point (¼, ¼, ¼) and 0.01 eV of Gaussian smearing. A learned potential proposed each route, and r²SCAN and HSE06 each relaxed its ends and its elastic band, unless a member's note says otherwise. The other hybrids are single points on HSE06's path, and the other functionals on r²SCAN's. Each member has its own lowest route, so the partner atoms can differ, as well as what the series changes. A route has a start and an end. Each is this route's own local minimum, with the reactants or the products side by side, and their lowest form can lie well under it. Against 10 measured activation energies of H₂'s reaction with dangling bonds and of the H's loss, with zero-point terms, HSE06 was 0.35 eV off on average (16% of their size). That missed our marks, but beat predicting no change between like cases. The others' mean misses were: HISS 0.36 eV (17%), r²SCAN 0.39 eV (18%). At the Si and Ge of a channel, its barriers counted from H₂ in the gas were on average 0.33 eV too low (21%), and its energies to free an H atom 0.48 eV too high (18%). Some of the measured barriers count from H₂ dissolved in the oxide, which could move that first error by 0.1 eV (6%) either way. Those are all in Si, SiGe, SiC or SiO₂, and no other material's, passivant's or step's energy was checked. For SiO₂ on Si(001) (model 3), the HSE06 barrier for holes from Si into amorphous SiO₂, as a mean over its interfaces, is 0.69 eV (15%) under the median of 4 laboratories' measurements. For SiO₂ on Si(001) (model 3), the HSE06 barrier for electrons from the valence edge of Si into amorphous SiO₂, as a mean over its interfaces, is 0.55 eV (13%) under the median of 2 laboratories' measurements. On SiO₂ on Si(001) (model 3): The disorder of so small a cell leaves a built-in field of about 0.5 V/nm in the film, in HSE06, which shifts its levels with depth."}, {"for": ["25%: a dangling bond on Si, backed by two Si and one Ge (a model of the Pb1 centre), with Si₀.₇₅Ge₀.₂₅"], "about": "Plane-wave PAW DFT, with waves that fade out about a cutoff of 510 eV and end at 561, the one k-point (¼, ¼, ¼) and 0.01 eV of Gaussian smearing. A learned potential proposed each route, and r²SCAN and HSE06 each relaxed its ends and its elastic band, unless a member's note says otherwise. The other hybrids are single points on HSE06's path, and the other functionals on r²SCAN's. Each member has its own lowest route, so the partner atoms can differ, as well as what the series changes. A route has a start and an end. Each is this route's own local minimum, with the reactants or the products side by side, and their lowest form can lie well under it. Against 10 measured activation energies of H₂'s reaction with dangling bonds and of the H's loss, with zero-point terms, HSE06 was 0.35 eV off on average (16% of their size). That missed our marks, but beat predicting no change between like cases. The others' mean misses were: HISS 0.36 eV (17%), r²SCAN 0.39 eV (18%). At the Si and Ge of a channel, its barriers counted from H₂ in the gas were on average 0.33 eV too low (21%), and its energies to free an H atom 0.48 eV too high (18%). Some of the measured barriers count from H₂ dissolved in the oxide, which could move that first error by 0.1 eV (6%) either way. Those are all in Si, SiGe, SiC or SiO₂, and no other material's, passivant's or step's energy was checked. On SiO₂ on strained Si₀.₇₅Ge₀.₂₅(001): The disorder of so small a cell leaves a built-in field of about 0.5 V/nm in the film, in HSE06, which shifts its levels with depth. The alloy's order has two planes of pure Si and two of half Ge in turn, which a trend with depth will follow. The three planes beside interface 2 have no Ge."}, {"for": ["50%: a dangling bond on Si, backed by two Si and one Ge (a model of the Pb1 centre), with Si₀.₅Ge₀.₅"], "about": "Plane-wave PAW DFT, with waves that fade out about a cutoff of 510 eV and end at 561, the one k-point (¼, ¼, ¼) and 0.01 eV of Gaussian smearing. A learned potential proposed each route, and r²SCAN and HSE06 each relaxed its ends and its elastic band, unless a member's note says otherwise. The other hybrids are single points on HSE06's path, and the other functionals on r²SCAN's. Each member has its own lowest route, so the partner atoms can differ, as well as what the series changes. A route has a start and an end. Each is this route's own local minimum, with the reactants or the products side by side, and their lowest form can lie well under it. Against 10 measured activation energies of H₂'s reaction with dangling bonds and of the H's loss, with zero-point terms, HSE06 was 0.35 eV off on average (16% of their size). That missed our marks, but beat predicting no change between like cases. The others' mean misses were: HISS 0.36 eV (17%), r²SCAN 0.39 eV (18%). At the Si and Ge of a channel, its barriers counted from H₂ in the gas were on average 0.33 eV too low (21%), and its energies to free an H atom 0.48 eV too high (18%). Some of the measured barriers count from H₂ dissolved in the oxide, which could move that first error by 0.1 eV (6%) either way. Those are all in Si, SiGe, SiC or SiO₂, and no other material's, passivant's or step's energy was checked. For SiO₂ on strained Si₀.₅Ge₀.₅(001), the HSE06 barrier for electrons from Si₀.₅Ge₀.₅ into amorphous SiO₂, as a mean over its interfaces, is 0.70 eV (23%) under one laboratory's measurement. On SiO₂ on strained Si₀.₅Ge₀.₅(001): The disorder of so small a cell leaves a built-in field of about 0.5 V/nm in the film, in HSE06, which shifts its levels with depth."}], "members": [{"member": "0%: a dangling bond on Si, backed by three Si (a model of the Pb1 centre), with Si", "HSE06": 2.2, "HISS": 2.2, "r²SCAN": 2.31}, {"member": "25%: a dangling bond on Si, backed by two Si and one Ge (a model of the Pb1 centre), with Si₀.₇₅Ge₀.₂₅", "HSE06": 2.51, "HISS": 2.54, "r²SCAN": 2.61}, {"member": "50%: a dangling bond on Si, backed by two Si and one Ge (a model of the Pb1 centre), with Si₀.₅Ge₀.₅", "HSE06": 2.74, "HISS": 2.79, "r²SCAN": 2.81}], "agreement": {"margin": 0.05, "all methods": {"on_each_member's_sign": {"agree": 3, "disagree": 0}, "on_each_pair's_order": {"agree": 3, "disagree": 0}}, "HISS against HSE06": {"on_each_member's_sign": {"agree": 3, "disagree": 0}, "on_each_pair's_order": {"agree": 3, "disagree": 0}, "mean_difference": 0.0267, "mean_absolute_difference_as_percent_of_the_mean_size": 1.1, "mean_absolute_difference_in_changes_between_members_as_percent_of_their_mean_size": 9.3}, "r²SCAN against HSE06": {"on_each_member's_sign": {"agree": 3, "disagree": 0}, "on_each_pair's_order": {"agree": 3, "disagree": 0}, "mean_difference": 0.0933, "mean_absolute_difference_as_percent_of_the_mean_size": 3.8, "mean_absolute_difference_in_changes_between_members_as_percent_of_their_mean_size": 7.4}}}]}